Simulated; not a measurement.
{"formula": "NaMoO3(IO3)", "space_group": "P2_1", "property": "effective masses", "method": {"name": "r²SCAN without spin–orbit coupling or phonons, as the bare bands' conductivity masses, averaged over each edge's carriers at 300 K", "program": "The DFT code and BoltzTraP2 26.3.1", "known_error": "In our tests against HSE06 with spin–orbit coupling, r²SCAN's mean masses were 8% off for the electrons of 12 semiconductors and 13% off for the holes of nine, which were mostly too light."}, "notes": ["A carrier's mass is the harmonic mean over directions.", "The distance to the next band is the least at one k-point, among the states within 0.1 eV of the edge.", "Spin–orbit coupling on its heavy atoms can change the masses markedly.", "Values are capped at 50 mₑ. A heavier mass is only rough, and the interpolation's noise can make it far too light.", "Coordinates of k are in the reciprocal axes of the conventional cell.", "The remaining notes are on the crystal's structure and ground state.", "The gap in r²SCAN is typically 20 to 30% too narrow, by our tests."], "values": {"electron_mass_mₑ": 0.94, "electron_masses_by_direction_mₑ": {"along b": 0.6, "along a": 0.65, "normal to the ab plane": "over 50"}, "electron_density_of_states_mass_mₑ": 3.0, "effective_density_of_conduction_states_at_300_K_per_cm3": 1.3e+20, "conduction_bottom_at": "near k = (0.19, 0, −0.06)", "distance_to_the_next_conduction_band_eV": 0.72, "hole_mass_mₑ": 1.9, "hole_masses_by_direction_mₑ": {"along a": 1.0, "along b": 1.5, "normal to the ab plane": "over 50"}, "hole_density_of_states_mass_mₑ": 3.0, "effective_density_of_valence_states_at_300_K_per_cm3": 1.3e+20, "valence_top_at": "zone-boundary point k = (0, 0, 0.5)", "distance_to_the_next_valence_band_eV": 0.23}, "structure": {"cell": {"a": 5.426, "b": 5.498, "c": 9.244, "beta": 102.87}, "sites": [["Na", "2a", -0.001, 0, 0.3949], ["Mo", "2a", 0.2412, 0.1465, 0.9732], ["I", "2a", 0.4378, 0.4104, 0.3286], ["O", "2a", 0.0014, 0.9321, 0.9752], ["O", "2a", 0.1645, 0.2548, 0.795], ["O", "2a", 0.2359, 0.8332, 0.6121], ["O", "2a", 0.3182, 0.1428, 0.2139], ["O", "2a", 0.3233, 0.3118, 0.4877], ["O", "2a", 0.4993, 0.4492, 0.0343]], "relaxed_in": "r²SCAN", "starting_structure": "a calculated one from the Open Quantum Materials Database"}, "ground_state": {"method": "r²SCAN", "program": "dft", "energy_above_hull_meV_per_atom": 9, "magnetic_order": "none"}, "notes_on_the_results": {"notes": ["Electrons, whose edge lies at a point near k = (0.19, 0, −0.06): 0.60 mₑ along b, 0.65 along a and 720 normal to the ab plane, with a harmonic mean of 0.94. Their density-of-states mass, with all bands and valleys, is 2.97 mₑ. At the edge's own wavevector, the next band lies 0.87 eV higher. Among the states within 0.1 eV of the edge, that vertical distance falls to about 0.72 eV.", "Holes, whose edge lies at the zone-boundary point k = (0, 0, 0.5): 1.03 mₑ along a, 1.54 along b and 300 normal to the ab plane, with a harmonic mean of 1.85. Their density-of-states mass, with all bands and valleys, is 3.02 mₑ. At the edge's own wavevector, the next band lies 0.34 eV lower. Among the states within 0.1 eV of the edge, that vertical distance falls to about 0.23 eV."]}, "run_times": {"this_property": ["r²SCAN single point with band energies, 5 runs (18 atoms, 36 k-points): from 17 s (bands at 65 k-points) to 51 s (bands at 320 k-points) on 16 vCPUs (Intel Xeon), summing to 2.8 min.", "r²SCAN single point with band energies (18 atoms, 36 k-points, bands at 1 k-point): 23 s on 4 vCPUs (Intel Xeon).", "BoltzTraP2, band interpolation and Boltzmann transport (18 atoms, 6 bands, 555 irreducible k-points): 7 s on 4 vCPUs (AMD EPYC).", "Together these used 47 vCPU-minutes."]}}